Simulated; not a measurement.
{"formula": "Ag5Zn6", "space_group": "Immm", "property": "orbital make-up of the electronic states", "method": {"name": "r²SCAN, with Löwdin's projections of the states", "program": "our DFT code", "known_error": "In our tests on 61 crystals, our DFT code and VASP agreed within 0.05 eV on a centre and 1 point on a share nine times in ten, but another choice of orbitals often changes a share by 10 to 60% of itself, and typically moves a centre by 0.1 eV, or by 0.3 for an early metal's d and 0.7 for a metal's p."}, "notes": ["Our DFT code projects the states on free atoms' orbitals, made orthogonal by Löwdin's method, and our own script averages over energy, so counts and shares are approximate.", "A shell's centre is the mean energy of the middle 80% of its filled states, over all its element's atoms, and its marks are the means around their 10% and 90% points. Its count includes its share of the bonds, so a formally empty shell has one too.", "In our tests against measurement (in arXiv:1505.05245 and arXiv:2007.11150), r²SCAN put the d states of Zn and Cd 1.6 to 3.2 eV too high.", "Energies are from the Fermi level, and states are counted down to −12 eV, or −17 for Zn 3d. A shell may have gaps between its marks, so its centre is a mean and needn't be a level. Weight in a distant band can pull a mark far out, and the centre too.", "Densities of states are of both spins, and are converged to about 5%, except beside narrow peaks and in dips. Those at the Fermi level are averaged over about 0.1 eV, so beside a steep edge they take in its tail."], "caution": "Some of these results are doubtful; see the notes after them.", "values": {"filled_shells": {"Ag 4d": {"electrons_per_atom": 9.9, "centre_eV": -5.42, "lower_mark_eV": -6.9, "upper_mark_eV": -4.4}, "Zn 3d": {"electrons_per_atom": 10.0, "centre_eV": -7.77, "lower_mark_eV": -8.2, "upper_mark_eV": -7.0}}, "states_at_the_fermi_level_per_eV_per_atom": 0.25, "mean_states_per_eV_per_atom_in_ranges_from_the_fermi_level": {"−1.5 to 0 eV": 0.27, "−0.3 to 0 eV": 0.25, "0 to 0.3 eV": 0.28, "0 to 1.5 eV": 0.22}, "shares_at_the_fermi_level_percent": {"Ag 4d": 7, "Zn 3d": 1, "the rest": 92}, "states_at_the_fermi_level_per_eV_per_atom_of_its_element": {"Ag 4d": 0.039, "Zn 3d": 0.004}}, "structure": {"cell": {"a": 4.327, "b": 6.602, "c": 12.288}, "sites": [["Ag", "2a", 0, 0, 0], ["Ag", "4i", 0, 0, 0.3099], ["Ag", "4j", 0.5, 0, 0.1576], ["Zn", "4h", 0, 0.2047, 0.5], ["Zn", "8l", 0, 0.289, 0.1441]], "relaxed_in": "r²SCAN", "starting_structure": "a calculated one from the Alexandria database"}, "ground_state": {"method": "r²SCAN", "program": "our DFT code", "energy_above_hull_meV_per_atom": 49, "magnetic_order": "none"}, "notes_on_the_results": {"notes": ["Within 1.5 eV of the Fermi level the density of states, per eV and atom and averaged over about 0.1 eV, is highest (0.32) at −1.45 eV. Within 1.5 eV of the Fermi level it is lowest (0.16) at +1.30 eV.", "The rest of the states lies in shells that aren't named, such as most elements' outer s, or in no orbital, as between the atoms. At the Fermi level it is so large that the named shells are a poor description. Most metals' empty p shells aren't projected on, so their neighbours' counts and shares take in part of that weight.", "The remaining notes are on the crystal's structure and ground state.", "The crystal's relaxation began in space group C2/m with 11 atoms in the primitive cell, and ended within 0.03 Å of the higher symmetry of space group Immm."]}, "run_times": {"this_property": ["Our DFT code, r²SCAN single point with density of states (11 atoms, 324 k-points, 2,304-point k-mesh for the density of states): 53 s on 16 vCPUs (AMD EPYC)."]}}